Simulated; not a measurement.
{"stack_from_the_bottom_up": "Mo(110) | about 15 O atoms per nm² | Ru(0001)", "subject": "The electrical resistance and the adhesion of a join that holds foreign atoms, such as an etch, a precursor or the air leaves, as at the floor of a via in a chip's wiring.", "series": ["Mo(110) | about 15 O atoms per nm² | another conductor (what changes is that conductor, and with it the match of the lattices)", "Ru(0001) | about 15 O atoms per nm² | another conductor (what changes is that conductor, and with it the match of the lattices)", "O between Mo(110) and Ru(0001) (what changes is its amount)"], "method": {"structure": "Plane-wave PAW r²SCAN in our DFT code, at 0 K, with a smooth cutoff centred on 540 eV and no spin–orbit coupling. The slab has 161 atoms and 97 Å², with vacuum beyond it and a dipole correction. Its crystals share one plane lattice, at which each bulk was relaxed along the normal. Each lead's outer planes keep that bulk's spacing, and the upper ones move as one block. The rest was relaxed with 10 k-points in the plane and 0.2 eV of Gaussian smearing, without spin.", "search": "The learned potentials PET-MAD-XS and PET-MAD proposed forms, in 2,385 relaxations and short anneals. Those varied each crystal's translation and twin, the foreign atoms' places, and the number of each lead's atoms at its face (by whole formula units), which come from or go to its bulk. The first, independent searches ended 0.00, 0.01, 0.09 and 1.02 J/m² over PET-MAD's lowest, and others went on from their forms, so a lower one may well exist. r²SCAN relaxed 12 forms, and the lowest that kept both leads' crystals whole is given. The faces, their orientation and the repeat were chosen, and the foreign atoms were kept at the join and from forming a gas's molecules, so their loss wasn't tried.", "resistance": "Landauer transmission at zero bias between two semi-infinite perfect crystals, from plane-wave PAW DFT in our DFT code, in r²SCAN, PBEsol and LAK (the meta-GGA of Lebeda, Aschebrock and Kümmel), all on one structure. The junction's potential comes from a slab of 321 atoms, with about 15 Å or more of each crystal, k-points that span 38 Å or more, a Gaussian smearing of 0.1 eV and no search for lower electronic states. Each crystal's potential comes from a bulk run of its own. The plane waves fade out smoothly around 540 eV in r²SCAN, 510 eV in PBEsol and 570 eV in LAK. The conductance per area, G, is averaged over the electrons' energies at 300 K, with the atoms at rest, and is summed over 50 inequivalent k-points in r²SCAN, on a fixed mesh of 12×8. With G₁ and G₂ the perfect crystals' ballistic conductances, the specific resistance is 1/G − (1/G₁ + 1/G₂)/2, a formula that takes the arriving electrons' directions to be randomised. 1 fΩ m² is 10⁻¹⁵ Ω m².", "adhesion": "The work of separation is the least that was found for a cut at the join, with the foreign atoms free to take any place on either face, so a fast crack may need more. The leads' atoms only relax after each such move, though that can rebuild a face. None comes from or goes to the bulk on parting, so the faces keep any vacancies of the join. The potentials relaxed 1,124 partings, and r²SCAN their best 6. Those came from two independent searches, whose works differed by 0.01 J/m² (0.9%). They tried other places for the foreign atoms only in cuts that ran among them or within about a plane of the nearest, though then from any depth, and only relaxed the other cuts. Since that had left out the cut between the two conductors, two more searches tried other places there too, in 1,590 partings. r²SCAN relaxed 6 of those, and none was over 0.01 J/m² lower. Each half keeps the stack's plane lattice, and was shaken and relaxed by r²SCAN, with no other search for reconstructions. The energies are single points with 18 k-points and 0.15 eV of smearing, extrapolated to none, each with a search for lower electronic states, which tries other magnetic orders in r²SCAN only. PBEsol and RPBE use r²SCAN's structures, scaled evenly to their own mean volume of the two leads."}, "checks_and_errors": {"resistance": "This method missed its lab check. On sharp joins of 27 pairs of elemental metals, the main method differed from the resistances measured in cold, mostly sputtered multilayers by a factor of 1.8 on average, with 16 too high, and several off by over threefold. A magnet counted by a quarter of the sum of its two spins' resistances. Without the 4 pairs that mix most in those samples the mean factor was 1.6. Where two pairs' measurements differ by over 75%, it ordered them rightly 83% of the time. Through a layer of h-BN it was many orders of magnitude under the one measurement, whose transferred sheet may not have been in clean contact. We found no usable measurement for a conducting liner, a residue or a compound's join. As a second code, SIESTA with TBtrans repeated 88 of our smaller junctions in PBEsol, on the same structures and by the same formula. Of those, 53 had a liner or residue, and 81 were drawn at random. It gave no result on 2 more. It hadn't finished 2 more. Our DFT code's whole resistance differed from SIESTA's by a median 1.9%, and by at most 17%.", "adhesion": "Works of adhesion missed our lab check, on 12 similar pairs, nearly all with Cu. Clean cells at 0 K differed from the measurements, most of which were made hot, by 99% of their size on average (10 too high).", "our_tests_of_these_stacks": "In 12 stacks, longer leads with refined k-points moved the resistance by under 4%, but by 9% through graphene. In eight, denser k-points moved the work by under 1%. The structure is far less sure. Nearly tied forms have differed twofold in resistance. In ten such joins a repeat of 1.6 to 2 times the area, with nearly the same amount, changed the resistance by a median 11% and by up to 33%. It changed the work by a median 11% and by up to 43%, except that the weakest join's doubled. Those changes include any misses of the searches. In 12 drawn at random, a search of twice the effort from another seed ended over 0.01 J/m² lower twice and higher twice, by up to 0.09 J/m² (about 4% of a typical work). ", "limits": "A join with foreign atoms is in the lowest form that was found with the conductors' faces free to rearrange, and not as a process would leave it. Leads of one conductor are aligned or twinned, so their clean join has no ordinary grain boundary and little or no resistance, whereas two conductors' has its own. The repeat is too small for wide islands. Semilocal functionals can make an oxide or a halide conduct too well."}, "layers_in_r²SCAN": {"lower Mo": {"crystal": "bcc", "surface_cells": 14, "principal_strains_in_the_plane_percent": [-0.3, -1.3], "strain_along_the_normal_percent": 0.8}, "O": {"atoms": {"O": 15}, "atoms_per_nm2": 15.5, "range_of_their_heights_A": 0.34}, "upper Ru": {"crystal": "hcp", "surface_cells": 15, "principal_strains_in_the_plane_percent": [1.4, 0.3], "strain_along_the_normal_percent": -0.5, "least_angle_between_its_closest_rows_and_those_of_the_crystal_below_deg": 11}, "atoms_added_to_the_lower_and_the_upper_lead's_perfect_face": [1, 0]}, "resistance": {"by_method": {"r²SCAN": {"specific_resistance_fOhm_m2": 4.3, "conductance_per_fOhm_m2": 0.199, "perfect_crystal's_ballistic_conductance_per_fOhm_m2": {"lower Mo": 1.18, "upper Ru": 1.67}, "percent_of_channels_reflected": {"lower Mo": 83.1, "upper Ru": 88.1}, "percent_that_must_reflect_for_want_of_a_channel_at_the_same_wavevector_of_this_cell": {"lower Mo": 0.0, "upper Ru": 29.0}, "change_in_the_resistance_on_every_other_k_point_percent": -2.9}, "PBEsol": {"specific_resistance_fOhm_m2": 3.61, "conductance_per_fOhm_m2": 0.2316, "perfect_crystal's_ballistic_conductance_per_fOhm_m2": {"lower Mo": 1.22, "upper Ru": 1.66}, "percent_of_channels_reflected": {"lower Mo": 81.0, "upper Ru": 86.0}, "percent_that_must_reflect_for_want_of_a_channel_at_the_same_wavevector_of_this_cell": {"lower Mo": 0.0, "upper Ru": 26.0}, "change_in_the_resistance_on_every_other_k_point_percent": -3.9}, "LAK": {"specific_resistance_fOhm_m2": 4.97, "conductance_per_fOhm_m2": 0.1752, "perfect_crystal's_ballistic_conductance_per_fOhm_m2": {"lower Mo": 1.14, "upper Ru": 1.68}, "percent_of_channels_reflected": {"lower Mo": 84.6, "upper Ru": 89.6}, "percent_that_must_reflect_for_want_of_a_channel_at_the_same_wavevector_of_this_cell": {"lower Mo": 0.0, "upper Ru": 32.0}, "change_in_the_resistance_on_every_other_k_point_percent": -2.1}}, "range_across_methods_as_percent_of_their_mean": 31.8, "what_it_adds_to_a_via_of_10_by_10_nm_in_r²SCAN_ohm": 43.0}, "adhesion": {"the weakest cut": {"work_of_separation_J_m2": {"r²SCAN": 1.76, "PBEsol": 1.69, "RPBE": 0.71}, "O_atoms_on_each_half": {"lower": 6, "upper": 9}, "outer_layers_of_each_relaxed_half_ending_at_its_face": {"lower": "14 Mo / 14 Mo / 6 O", "upper": "15 Ru / 15 Mo / 9 O"}, "work_functions_of_the_parted_faces_in_r²SCAN_eV": {"lower half": 4.94, "upper half": 5.79}}}, "other_low_forms": [{"r²SCAN_energy_over_the_given_form_J_m2": 0.083, "atoms_added_to_the_lower_and_the_upper_lead's_perfect_face": [0, 1], "r²SCAN_specific_resistance_fOhm_m2": 3.61}, {"r²SCAN_energy_over_the_given_form_J_m2": 0.146, "atoms_added_to_the_lower_and_the_upper_lead's_perfect_face": [-1, 2], "r²SCAN_specific_resistance_fOhm_m2": 3.24}], "with_copper_for_comparison": {"Cu(111) | about 15 O atoms per nm² | Cu(111)": {"specific_resistance_fOhm_m2": {"r²SCAN": 2.24, "PBEsol": 2.09, "LAK": 2.35}, "work_of_separation_J_m2": {"r²SCAN": 0.81, "PBEsol": 0.86}, "notes": ["On parting, 12 Cu of the leads moved by over 1 Å (up to 3.9), and the work includes whatever that rebuilding gains."]}}, "bonds_and_charges_in_r²SCAN": {"O": {"its_atoms": {"O": {"atoms": 15, "mean_bader_charge_e": -1.18}}, "their_neighbours": {"O-O": {"shortest_A": 2.63}, "O-Mo": {"shortest_A": 2.04, "within_2.53_A": {"for_each_atom": 4.6, "mean_A": 2.16}}, "O-Ru": {"shortest_A": 3.46}}, "the_leads'_atoms_that_it_touches_beyond_that_range": {"Mo": {"atoms": 29, "mean_bader_charge_e": 0.71}}}, "the leads' deeper relaxed planes": {"lower Mo": {"Mo": {"atoms": 14, "mean_bader_charge_e": 0.05}}, "upper Ru": {"Ru": {"atoms": 30, "mean_bader_charge_e": 0.0}}}, "net_bader_charge_e_per_nm2": {"O": -18.4}}, "notes": ["From the bottom up, the repeat's layers of atoms around the O are 14 Mo / 14 Mo / 15 O / 15 Mo / 15 Ru, with 2.2, 1.9, 1.4 and 2.2 Å between their mean heights. One plane there is crossed by no bond of under 3.1 Å between the leads' atoms."], "structure": {"about": "The relaxed slab. Its first 28 atoms and its next 30 are perfect crystal, which the lower and the upper lead continue.", "cell_A": [[8.1495, 0.0, 0.0], [1.434, 11.8579, 0.0], [0.0, 0.0, 34.0]], "atoms_A": [["Mo", 6.026, 1.694, 8.745], ["Mo", 6.915, 4.235, 8.745], ["Mo", 7.805, 6.776, 8.745], ["Mo", 8.694, 9.317, 8.745], ["Mo", 0.0, 0.0, 8.745], ["Mo", 0.889, 2.541, 8.745], ["Mo", 1.779, 5.082, 8.745], ["Mo", 2.668, 7.623, 8.745], ["Mo", 3.558, 10.164, 8.745], ["Mo", 3.013, 0.847, 8.745], ["Mo", 3.902, 3.388, 8.745], ["Mo", 4.792, 5.929, 8.745], ["Mo", 5.681, 8.47, 8.745], ["Mo", 6.571, 11.011, 8.745], ["Mo", 7.532, 2.117, 6.5], ["Mo", 8.422, 4.658, 6.5], ["Mo", 1.162, 7.199, 6.5], ["Mo", 2.051, 9.74, 6.5], ["Mo", 1.506, 0.423, 6.5], ["Mo", 2.396, 2.964, 6.5], ["Mo", 3.285, 5.505, 6.5], ["Mo", 4.175, 8.046, 6.5], ["Mo", 5.064, 10.587, 6.5], ["Mo", 4.519, 1.27, 6.5], ["Mo", 5.409, 3.811, 6.5], ["Mo", 6.298, 6.352, 6.5], ["Mo", 7.188, 8.893, 6.5], ["Mo", 8.077, 11.434, 6.5], ["Ru", 0.755, 3.687, 25.055], ["Ru", 3.472, 3.687, 25.055], ["Ru", 6.188, 3.687, 25.055], ["Ru", 7.531, 1.316, 25.055], ["Ru", 2.098, 1.316, 25.055], ["Ru", 4.815, 1.316, 25.055], ["Ru", 7.592, 10.802, 25.055], ["Ru", 2.159, 10.802, 25.055], ["Ru", 4.875, 10.802, 25.055], ["Ru", 6.218, 8.43, 25.055], ["Ru", 8.935, 8.43, 25.055], ["Ru", 3.502, 8.43, 25.055], ["Ru", 4.845, 6.059, 25.055], ["Ru", 7.562, 6.059, 25.055], ["Ru", 2.129, 6.059, 25.055], ["Ru", 2.116, 4.481, 27.176], ["Ru", 4.833, 4.481, 27.176], ["Ru", 7.549, 4.481, 27.176], ["Ru", 0.743, 2.109, 27.176], ["Ru", 3.459, 2.109, 27.176], ["Ru", 6.176, 2.109, 27.176], ["Ru", 8.953, 11.595, 27.176], ["Ru", 3.52, 11.595, 27.176], ["Ru", 6.236, 11.595, 27.176], ["Ru", 7.579, 9.224, 27.176], ["Ru", 2.146, 9.224, 27.176], ["Ru", 4.863, 9.224, 27.176], ["Ru", 6.206, 6.852, 27.176], ["Ru", 8.922, 6.852, 27.176], ["Ru", 3.489, 6.852, 27.176], ["Mo", 8.968, 8.43, 16.515], ["Mo", 2.111, 1.31, 16.485], ["Mo", 7.5, 6.068, 16.504], ["Mo", 2.108, 6.055, 16.503], ["Mo", 3.511, 8.419, 16.465], ["Mo", 4.916, 10.791, 16.509], ["Mo", 4.811, 1.301, 16.502], ["Mo", 6.133, 3.679, 16.503], ["Mo", 6.231, 8.435, 16.464], ["Mo", 7.645, 10.812, 16.528], ["Mo", 0.72, 3.701, 16.514], ["Mo", 2.992, 0.879, 13.214], ["Mo", 3.912, 3.357, 13.221], ["Mo", 4.722, 5.9, 13.328], ["Mo", 5.673, 8.446, 13.186], ["Mo", 6.552, 11.06, 13.096], ["Mo", 6.059, 1.745, 13.103], ["Mo", 7.042, 4.249, 13.117], ["Mo", 7.896, 6.782, 13.246], ["Mo", 8.615, 9.306, 13.238], ["Mo", 9.459, 11.836, 13.113], ["Mo", 0.857, 2.476, 13.103], ["Mo", 1.798, 5.029, 13.09], ["Mo", 2.691, 7.653, 13.171], ["Mo", 3.641, 10.199, 13.316], ["Mo", 4.509, 1.278, 10.972], ["Mo", 5.402, 3.825, 10.991], ["Mo", 6.29, 6.346, 11.0], ["Mo", 7.179, 8.874, 11.003], ["Mo", 8.072, 11.417, 10.969], ["Mo", 7.531, 2.116, 10.953], ["Mo", 8.424, 4.674, 10.975], ["Mo", 1.175, 7.218, 11.005], ["Mo", 2.06, 9.748, 11.0], ["Mo", 1.51, 0.408, 10.984], ["Mo", 2.404, 2.956, 10.97], ["Mo", 3.295, 5.498, 11.002], ["Mo", 4.179, 8.047, 11.056], ["Mo", 5.055, 10.594, 11.005], ["Ru", 2.109, 4.479, 18.644], ["Ru", 4.811, 4.487, 18.64], ["Ru", 7.528, 4.484, 18.65], ["Ru", 0.75, 2.108, 18.651], ["Ru", 3.453, 2.111, 18.646], ["Ru", 6.169, 2.106, 18.656], ["Ru", 8.983, 11.591, 18.653], ["Ru", 3.529, 11.593, 18.646], ["Ru", 6.246, 11.592, 18.661], ["Ru", 7.583, 9.215, 18.649], ["Ru", 2.163, 9.222, 18.649], ["Ru", 4.869, 9.21, 18.64], ["Ru", 6.192, 6.859, 18.642], ["Ru", 8.908, 6.847, 18.649], ["Ru", 3.494, 6.851, 18.635], ["Ru", 0.752, 3.687, 20.843], ["Ru", 3.469, 3.685, 20.843], ["Ru", 6.183, 3.684, 20.838], ["Ru", 7.534, 1.313, 20.843], ["Ru", 2.102, 1.311, 20.845], ["Ru", 4.816, 1.312, 20.842], ["Ru", 7.601, 10.798, 20.839], ["Ru", 2.169, 10.797, 20.845], ["Ru", 4.882, 10.796, 20.84], ["Ru", 6.221, 8.428, 20.843], ["Ru", 8.942, 8.427, 20.839], ["Ru", 3.506, 8.425, 20.838], ["Ru", 4.844, 6.056, 20.843], ["Ru", 7.557, 6.057, 20.841], ["Ru", 2.128, 6.056, 20.837], ["Ru", 2.114, 4.481, 22.94], ["Ru", 4.83, 4.481, 22.942], ["Ru", 7.546, 4.48, 22.943], ["Ru", 0.743, 2.109, 22.942], ["Ru", 3.459, 2.109, 22.942], ["Ru", 6.176, 2.109, 22.941], ["Ru", 8.955, 11.594, 22.942], ["Ru", 3.522, 11.595, 22.943], ["Ru", 6.238, 11.594, 22.941], ["Ru", 7.58, 9.222, 22.941], ["Ru", 2.147, 9.222, 22.942], ["Ru", 4.864, 9.223, 22.943], ["Ru", 6.204, 6.851, 22.942], ["Ru", 8.921, 6.85, 22.942], ["Ru", 3.487, 6.851, 22.942], ["O", 6.175, 6.93, 14.85], ["O", 2.167, 9.166, 14.907], ["O", 8.848, 6.837, 15.187], ["O", 6.169, 2.082, 15.179], ["O", 3.478, 2.088, 15.054], ["O", 3.611, 11.565, 15.049], ["O", 9.032, 11.608, 15.179], ["O", 7.655, 9.26, 15.178], ["O", 0.753, 2.129, 15.177], ["O", 4.856, 9.252, 15.075], ["O", 2.055, 4.498, 15.157], ["O", 7.472, 4.474, 15.182], ["O", 3.452, 6.832, 15.072], ["O", 6.296, 11.563, 15.174], ["O", 4.776, 4.483, 15.037], ["Mo", 2.216, 10.778, 16.474], ["Mo", 7.547, 1.323, 16.52], ["Mo", 3.434, 3.687, 16.477], ["Mo", 4.831, 6.071, 16.464]]}, "run_times": ["r²SCAN relaxation of a bulk crystal, in our DFT code, 2 runs (1 to 2 atoms): 4 to 13 s each on 8 vCPUs (AMD EPYC).", "r²SCAN relaxation of the bulk crystals on their common plane lattice, in our DFT code (2 atoms): 76 s on 8 vCPUs (AMD EPYC).", "search for the stack's forms with the learned potentials PET-MAD-XS and PET-MAD, 7 runs (161 atoms): 1,439 to 5,404 s each on 16 vCPUs (AMD EPYC, Intel Xeon).", "r²SCAN relaxation of the stack, in our DFT code, 12 runs (159 to 161 atoms): 50 to 97 s each on one H200.", "r²SCAN single point of a strained bulk crystal, in our DFT code, 2 runs (1 to 2 atoms): 60 to 63 s each on 8 vCPUs (AMD EPYC).", "r²SCAN single point, in our DFT code, 4 runs (99 to 161 atoms): 67 to 120 s each on one H200.", "search for the weakest cut with the learned potentials PET-MAD-XS and PET-MAD, 4 runs (161 atoms): 416 to 1,120 s each on 16 vCPUs (AMD EPYC, Intel Xeon).", "r²SCAN relaxation of one of the parted halves, in our DFT code, 12 runs (60 to 101 atoms): 11 to 17 s each on one H200.", "r²SCAN relaxation of one of the parted halves, in our DFT code, 12 runs (75 to 86 atoms): 161 to 857 s each on 16 vCPUs (AMD EPYC, Intel Xeon).", "r²SCAN single point, in our DFT code (62 atoms): 39 s on one H100.", "PBEsol relaxation of a bulk crystal, in our DFT code (1 atoms): 7 s on 8 vCPUs (AMD EPYC).", "PBEsol relaxation of a bulk crystal, in our DFT code (2 atoms): 8 s on 16 vCPUs (AMD EPYC).", "PBEsol single point, in our DFT code, 3 runs (62 to 161 atoms): 24 to 61 s each on one H200.", "RPBE relaxation of a bulk crystal, in our DFT code (1 atoms): 6 s on 8 vCPUs (AMD EPYC).", "RPBE relaxation of a bulk crystal, in our DFT code (2 atoms): 6 s on 16 vCPUs (AMD EPYC).", "RPBE single point, in our DFT code, 3 runs (62 to 161 atoms): 22 to 70 s each on one H200.", "r²SCAN transmission in our DFT code, 3 runs (321 atoms): 214 to 242 s each on one H200.", "PBEsol transmission in our DFT code (321 atoms): 199 s on one H200.", "LAK transmission in our DFT code (321 atoms): 238 s on one H200."]}